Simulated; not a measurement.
{"title": "Be dissolved in Ni₂Al₃", "series": ["Be in intermetallic compounds, on a host atom's site", "Guests in Ni₂Al₃, on the Al site", "Guests in Ni₂Al₃, on the Ni site"], "method": "Plane-wave PAW DFT in our DFT code, in a neutral periodic cell of the ideal crystal, of fixed size, at 0 K, with no zero-point energy or spin–orbit coupling. The learned potential PET-MAD-S 1.6 proposed starting structures, and gives none of the values. r²SCAN relaxed them with quicker settings: a 2×2×2 k-mesh, a smearing of 0.2 eV, coarser grids, larger cores for a host's late metals, and plane waves that fade out around 390 eV. r²SCAN's energies are single points at those structures, on a 6×6×6 mesh (interpolated from a coarser one) with that cutoff at 510 eV and a search for lower electronic and magnetic states, and are extrapolated from a smearing of 0.1 eV to none. PBEsol, RPBE and optB86b-vdW gave single points on the coarse mesh, with spin only where r²SCAN has moments and with those structures stretched to each one's own lattice, and take r²SCAN's correction for the mesh.", "definitions": "A solution energy is that of putting one guest atom in the crystal, and is positive where that costs energy. The guest comes from hexagonal close-packed Be. A removed host atom goes to a reservoir at either of two limits. Each is where the host meets that pure element (face-centred cubic Ni; face-centred cubic Al) or, if that comes first, where the other element's vacancies cost nothing. Each method has its own limits, which are named as in r²SCAN. These are outer bounds, which ignore antisites, the host's other compounds and any that the guest would form. A relaxation volume is by how much the defect would swell the crystal at a fixed shape (which the bulk modulus also assumes), from the cell's pressure. The strain energy is roughly what that swelling would take off the solution energy, and hasn't been taken off. A route's highest saddle includes the making of any vacancy, and so is its activation energy in equilibrium, along its easiest direction. Routes and sites that aren't listed aren't compared, and may be lower.", "known_errors": "These solution energies haven't been checked against measurements. In compounds, activation energies were on average 51% off the measured ones, and 9 of 10 were too high. That misses our mark for the values. In tests, a final mesh 1.6 times as dense moved 9 solution energies by 0.03 eV on average (0.9% of their size, and 0.06 eV at most). Cells of twice the size moved 15 solution energies by 0.05 eV on average (1.4% of their size, and 0.19 eV at most). VASP in our DFT code's place moved 9 solution energies by 0.01 eV on average (0.3% of their size, and 0.03 eV at most).", "doubts": ["Some of these results are doubtful; see the notes after them."], "host": {"name": "Ni₂Al₃", "structure": "Ni₂Al₃ type", "space_group": "P-3m1 (164)", "r²SCAN lattice constants, Å": [4.005, 4.005, 4.869], "r²SCAN bulk modulus, GPa": 145, "supercell": "90 sites, at least 11.96 Å from their images", "formation energy, eV per atom": {"r²SCAN": -0.64, "PBEsol": -0.62, "RPBE": -0.6, "optB86b-vdW": -0.62}, "r²SCAN mean Bader charges, e": {"Ni": -2.75, "Al": 1.83}, "r²SCAN chemical potentials, in eV from the pure elements'": {"Ni-rich": {"Ni": 0.0, "Al": -1.06}, "Al-rich": {"Ni": -1.6, "Al": 0.0}}}, "sites": {"on the Ni site": {"solution energy, eV": {"against pure Ni": {"r²SCAN": 1.33, "PBEsol": 1.39, "RPBE": 1.32, "optB86b-vdW": 1.38}, "Ni-rich": {"r²SCAN": 1.33, "PBEsol": 1.39, "RPBE": 1.32, "optB86b-vdW": 1.38}, "Al-rich": {"r²SCAN": -0.26, "PBEsol": -0.16, "RPBE": -0.16, "optB86b-vdW": -0.16}}, "agreement": "r²SCAN, PBEsol, RPBE and optB86b-vdW put its value against pure Ni from 1.32 to 1.39 eV, a spread of 5% of r²SCAN's value.", "in r²SCAN": {"guest's nearest atoms' distances, Å": {"Al": [2.38, 2.45, 2.45, 2.45, 2.55, 2.62, 2.62, 2.62], "Ni": [2.59, 2.6, 2.6]}, "guest's moment, μB": 0.0, "relaxation volume, Å³": 0.2, "those distances in the perfect crystal, Å": {"Al": [2.42, 2.42, 2.42, 2.42, 2.44, 2.52, 2.52, 2.52], "Ni": [2.72, 2.72, 2.72]}, "guest's distance from the site, Å": 0.1, "largest move of a host atom, Å": 0.07, "strain energy of the fixed cell, eV": 0.0, "atoms around the guest (x y z from it, Å)": "Al 0.00 0.00 -2.38; Al 0.00 -2.36 -0.66; Al 2.04 1.18 -0.66; Al -2.04 1.18 -0.66; Al 0.00 0.00 2.55; Ni -1.95 -1.13 -1.29; Ni 1.95 -1.13 -1.29; Ni 0.00 2.25 -1.29; Al 2.05 -1.19 1.12; Al -2.05 -1.19 1.12; Al 0.00 2.37 1.12"}}, "on the Al site": {"solution energy, eV": {"against pure Al": {"r²SCAN": 0.99, "PBEsol": 0.93, "RPBE": 0.89, "optB86b-vdW": 0.9}, "Ni-rich": {"r²SCAN": -0.07, "PBEsol": -0.11, "RPBE": -0.1, "optB86b-vdW": -0.13}, "Al-rich": {"r²SCAN": 0.99, "PBEsol": 0.93, "RPBE": 0.89, "optB86b-vdW": 0.9}}, "agreement": "r²SCAN, PBEsol, RPBE and optB86b-vdW put its value against pure Al from 0.89 to 0.99 eV, a spread of 10% of r²SCAN's value.", "in r²SCAN": {"guest's nearest atoms' distances, Å": {"Ni": [2.36, 2.36, 2.36, 2.36, 2.36, 2.36], "Al": [2.84, 2.84, 2.84, 2.84, 2.84, 2.84]}, "guest's Bader charge, e": 1.45, "guest's Bader volume, Å³": 3.2, "guest's moment, μB": 0.0, "relaxation volume, Å³": -5.4, "those distances in the perfect crystal, Å": {"Ni": [2.42, 2.42, 2.42, 2.42, 2.42, 2.42], "Al": [2.88, 2.88, 2.88, 2.88, 2.88, 2.88]}, "guest's distance from the site, Å": 0.0, "largest move of a host atom, Å": 0.06, "strain energy of the fixed cell, eV": 0.01, "atoms around the guest (x y z from it, Å)": "Ni 1.95 -1.13 0.70; Ni 1.95 1.13 -0.70; Ni 0.00 -2.26 -0.70; Ni -1.95 -1.13 0.70; Ni 0.00 2.26 0.70; Ni -1.95 1.13 -0.70; Al 1.96 1.13 1.71; Al 0.00 -2.27 1.71; Al 1.96 -1.13 -1.71; Al -1.96 -1.13 -1.71; Al -1.97 1.13 1.71; Al 0.00 2.27 -1.71", "each Wyckoff site's energy over the lowest, with the quicker settings, eV": [["1a", 0.0], ["2d", 0.18]]}}}, "compared": {"Ni-rich": {"lowest of these sites": {"r²SCAN": "Al site", "PBEsol": "Al site", "RPBE": "Al site", "optB86b-vdW": "Al site"}, "each route's highest saddle over the guest on its lowest site, eV": {"by Ni vacancies": {"r²SCAN": 6.18, "PBEsol": 6.02, "RPBE": 5.65, "optB86b-vdW": 5.85}, "by Al vacancies": {"r²SCAN": 3.25, "PBEsol": 3.06, "RPBE": 2.77, "optB86b-vdW": 2.85}}, "lowest of these routes": {"r²SCAN": "by Al vacancies", "PBEsol": "by Al vacancies", "RPBE": "by Al vacancies", "optB86b-vdW": "by Al vacancies"}}, "Al-rich": {"lowest of these sites": {"r²SCAN": "Ni site", "PBEsol": "Ni site", "RPBE": "Ni site", "optB86b-vdW": "Ni site"}, "each route's highest saddle over the guest on its lowest site, eV": {"by Ni vacancies": {"r²SCAN": 3.18, "PBEsol": 2.97, "RPBE": 2.73, "optB86b-vdW": 2.8}, "by Al vacancies": {"r²SCAN": 5.57, "PBEsol": 5.18, "RPBE": 4.81, "optB86b-vdW": 4.94}}, "lowest of these routes": {"r²SCAN": "by Ni vacancies", "PBEsol": "by Ni vacancies", "RPBE": "by Ni vacancies", "optB86b-vdW": "by Ni vacancies"}}}, "notes_on_the_results": {"doubts": ["The route by Ni vacancies has doubts, which its own record lists.", "The route by Al vacancies has doubts, which its own record lists."]}, "run_times": ["r²SCAN relaxation of the perfect supercell, in our DFT code (90 atoms): 26 s on 16 vCPUs (AMD EPYC).", "r²SCAN single points at the full cutoff, on the fine mesh with a search for lower electronic states, and on the coarse mesh, in our DFT code, 3 runs (90 atoms): 25 to 31 s each on one H100.", "single points in PBEsol, RPBE, optB86b-vdW, in our DFT code, 3 runs (90 atoms): 9 to 13 s each on one H100.", "relaxations of a reference crystal or molecule in each functional, in our DFT code, 8 runs (1 to 5 atoms): 6 to 34 s each on 8 vCPUs (AMD EPYC, Intel Xeon).", "a search for single sites' forms with the learned potential PET-MAD-S 1.6, which only proposes structures, 2 runs (90 atoms): 52 to 84 s each on 4 vCPUs (AMD EPYC, Intel Xeon).", "r²SCAN relaxations of one site, in our DFT code, 2 runs (90 atoms): 27 to 69 s each on 8 vCPUs (AMD EPYC 9755)."]}